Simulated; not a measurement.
{"material": "amorphous SiO₂/largely crystalline HfO₂ with an oxide layer of 75% Ca and 25% In", "family": "dipole layers between amorphous silica and largely crystalline hafnia", "design": {"dopant": "In", "codopant": "Ca", "share": 75}, "added_cations_1e14_per_cm2": {"Ca": 5.44, "In": 1.81}, "method": "Learned potentials made this structure. NEP89 quenched the two films, and PET-MAD relaxed them, and then, with every mass set to 25 u, melted the middle of the stack at 5000 K, held it at 3200 K for 4.5 ps, cooled it to 1400 K in 9 ps and then to 100 K, and relaxed it. r²SCAN at 500 eV (PAW, Γ point, dipole correction) then relaxed it for up to 12 steps, towards 0.12 eV/Å. Atoms tagged 0 stayed where the potentials put them, and those tagged 2 moved as one body. The undoped stacks' and crystalline oxides' values were calculated beforehand in the DFT code, with the same PAW files. A threshold shift is the vacuum step of a blank, which is the same stack with a layer of HfO₂, less this stack's.", "check_against_measurements": "This method missed its check: for six elements, differences between mean shifts were 0.32 V off, where 0.25 was allowed and predicting no change gives 0.44. That supports a large change's direction, and not its size. The other quantities are unchecked. No measured shift was compared for Ca. No measured shift was compared for In.", "limits": "There is no silicon channel, gate metal or fixed charge, and the layer was put at the interface by hand. The potentials have no explicit long-range electrostatics. PET-MAD's energies favour large dipoles more than r²SCAN's do, so it probably exaggerates differences between layers. The slab's free faces can set its gap. The melt's height is fixed by an assumed volume for each oxide, which the added thickness mostly repeats.", "note": "This is one small glass. Its step scatters from glass to glass by 0.6 to 1.2 V, depending on the layer, so only the mean of many is a prediction. A state's shares are as the DFT code divides it among the atoms, and another division would give other shares.", "zero_of_the_shifts": "The blank only adds HfO₂ to HfO₂, which should shift nothing, yet its vacuum step lies 0.26 ± 0.05 V from that of the stack with no layer, for an unknown cause. So the zero of these shifts is unsure by about that much, and those from the blank were mostly more negative than the measured ones.", "threshold_shift_of_all_cells_V": {"mean": -0.703, "standard_error": 0.071, "cells": 127, "mean_from_the_stack_with_no_layer": -0.442}, "r2SCAN": {"vacuum_step_hafnia_less_silica_eV": -0.932, "slab_gap_eV": 3.946, "highest_filled_state_shares": {"O": 0.93, "Si": 0.01, "Hf": 0.03, "Ca": 0.02, "In": 0.0}, "lowest_empty_state_shares": {"O": 0.57, "Si": 0.05, "Hf": 0.1, "Ca": 0.03, "In": 0.25}, "threshold_shift_V": -0.661, "largest_force_left_eV_per_angstrom": 0.097, "dopants": {"Ca": {"effective_coordination_number": 4.94, "oxygen_bond_angstrom": 2.333, "share_of_its_oxygens_on_Si": 0.52, "share_of_its_oxygens_on_Hf": 0.57}, "In": {"effective_coordination_number": 4.4, "oxygen_bond_angstrom": 2.119, "share_of_its_oxygens_on_Si": 0.44, "share_of_its_oxygens_on_Hf": 0.67}}, "Si_O_Si_bridges": 41, "oxygens_on_one_Si": 14, "O_O_bonds": 0}, "structure_from_the_learned_potentials": {"cell_angstrom": [10.5, 10.5, 29.0], "elements": "O O O Si O O Si O O Si Si Si O O Si Si O Si O Si O Si Si Si O O Si O Si O O O Si Si O O Si O O Si O O Si O O O O O O O O O O Si O Si Si O O Si O O O O O O O O Si O O O O O O O Hf Hf Hf Hf Hf Hf O Hf O Hf O O O O Hf O Hf O O O Hf O O Hf O O O O O O Hf Hf O O O O Hf Hf O O O O O O O O O O Hf O O O O O Hf Hf Hf Hf O Hf O Hf O O O O O Hf Ca O O Ca O In O O Ca O O O In Ca Ca Ca O", "tags": "10010000100000111011110111110010001010000100001011110011000110000111010121122221211111121222112222112211111121212121211121222121221122221212122111111111111111111", "positions_angstrom": [[0.921, 8.06, 11.828], [1.394, 6.51, 7.628], [8.62, 4.161, 5.37], [0.837, 6.574, 11.115], [8.257, 10.079, 8.91], [5.277, 7.773, 5.842], [3.845, 8.242, 6.41], [9.301, 0.424, 6.809], [5.109, 8.595, 10.057], [4.896, 7.31, 9.121], [1.675, 0.043, 8.996], [8.517, 4.153, 8.498], [9.757, 8.275, 7.542], [2.667, 0.768, 7.959], [8.238, 0.001, 10.521], [7.623, 2.931, 10.768], [1.905, 10.216, 13.26], [6.628, 7.547, 6.696], [4.784, 6.081, 10.17], [2.904, 0.135, 12.084], [3.909, 2.23, 9.959], [5.578, 9.066, 11.536], [4.367, 3.67, 6.413], [7.09, 6.133, 17.366], [9.523, 9.858, 11.273], [1.744, 3.25, 11.495], [6.962, 3.963, 13.708], [0.378, 5.628, 12.364], [2.022, 5.938, 6.245], [6.277, 7.185, 8.263], [8.478, 1.585, 10.955], [3.202, 4.806, 6.279], [3.911, 0.792, 6.948], [8.727, 9.536, 7.46], [6.483, 2.525, 9.732], [3.847, 7.892, 8.014], [9.896, 8.609, 12.245], [3.892, 2.138, 5.99], [4.679, 3.568, 8.002], [0.535, 7.675, 8.348], [0.061, 2.708, 6.539], [9.982, 8.96, 13.823], [7.195, 4.681, 6.041], [7.486, 8.92, 6.628], [1.434, 8.998, 8.592], [0.747, 5.16, 5.528], [6.827, 10.096, 11.204], [3.81, 9.864, 6.168], [0.013, 6.93, 9.723], [7.039, 3.529, 12.12], [6.037, 7.855, 12.46], [3.514, 1.636, 12.413], [7.202, 4.192, 7.579], [10.064, 4.243, 6.19], [7.198, 5.562, 13.667], [3.632, 5.734, 11.352], [5.148, 2.332, 8.931], [7.341, 6.294, 5.98], [0.371, 0.977, 8.795], [3.277, 2.819, 11.328], [2.219, 0.091, 10.551], [2.702, 7.331, 5.656], [9.688, 4.899, 7.641], [8.979, 2.593, 8.615], [5.714, 4.137, 5.563], [2.268, 6.044, 10.524], [4.106, 4.2, 11.655], [8.228, 4.382, 10.089], [9.943, 1.676, 7.663], [3.465, 6.432, 12.779], [5.21, 1.019, 7.944], [4.258, 9.736, 12.176], [9.982, 0.839, 23.63], [2.925, 1.714, 16.077], [1.714, 7.116, 17.995], [1.233, 3.233, 21.614], [2.986, 4.65, 22.095], [1.233, 1.987, 23.201], [8.239, 7.232, 23.205], [10.49, 6.041, 17.296], [6.485, 4.651, 22.094], [6.375, 0.536, 18.035], [2.808, 4.207, 15.252], [4.471, 2.938, 15.811], [7.436, 4.552, 17.776], [8.379, 3.605, 19.445], [6.503, 9.63, 19.966], [8.244, 8.481, 21.622], [7.926, 1.966, 18.34], [1.235, 5.76, 21.814], [9.986, 9.896, 22.108], [1.237, 8.482, 21.621], [1.076, 3.545, 19.426], [4.206, 6.67, 18.844], [9.989, 8.528, 23.584], [2.984, 8.53, 23.578], [8.234, 1.985, 23.2], [2.983, 3.282, 23.57], [8.116, 3.141, 14.458], [1.304, 3.01, 16.314], [9.984, 3.281, 23.575], [4.734, 0.512, 21.811], [8.244, 9.96, 17.991], [4.98, 9.586, 17.794], [4.395, 4.037, 17.489], [3.383, 7.215, 15.632], [3.39, 6.02, 17.138], [9.989, 0.748, 18.312], [4.736, 5.764, 21.806], [5.742, 6.212, 16.498], [6.482, 3.281, 23.565], [2.954, 4.177, 20.002], [2.983, 9.898, 22.104], [4.826, 8.402, 19.408], [2.989, 6.087, 23.623], [4.947, 1.631, 19.015], [8.237, 0.508, 21.815], [9.992, 4.761, 19.95], [0.973, 9.882, 17.95], [1.453, 1.998, 18.238], [2.984, 0.842, 23.626], [9.956, 3.949, 17.354], [1.232, 0.51, 21.817], [4.732, 3.238, 21.611], [6.484, 9.899, 22.103], [0.564, 2.903, 14.471], [6.486, 6.088, 23.622], [1.702, 4.66, 17.646], [8.24, 3.232, 21.613], [8.237, 5.761, 21.811], [8.287, 8.538, 19.424], [4.764, 3.53, 19.417], [4.733, 1.988, 23.195], [4.738, 7.234, 23.201], [9.985, 6.086, 23.627], [9.986, 4.648, 22.099], [6.954, 7.165, 18.7], [1.236, 7.233, 23.206], [6.503, 4.274, 20.052], [6.487, 8.53, 23.575], [3.024, 9.338, 19.832], [4.736, 8.486, 21.619], [6.482, 0.841, 23.624], [1.115, 8.484, 19.324], [5.177, 6.717, 14.32], [9.862, 7.383, 18.888], [5.483, 3.701, 14.29], [3.029, 0.359, 17.903], [9.966, 9.748, 20.003], [1.598, 4.25, 13.338], [10.001, 1.437, 16.405], [0.478, 6.372, 15.471], [9.078, 6.73, 14.32], [6.045, 1.692, 16.418], [9.966, 2.21, 19.732], [8.878, 7.4, 12.055], [8.297, 2.905, 16.42], [1.881, 7.911, 14.101], [0.078, 0.704, 14.118], [7.215, 6.21, 11.472], [8.492, 6.542, 16.599]]}, "structure_after_r2SCAN": {"cell_angstrom": [10.5, 10.5, 29.0], "elements": "O O O Si O O Si O O Si Si Si O O Si Si O Si O Si O Si Si Si O O Si O Si O O O Si Si O O Si O O Si O O Si O O O O O O O O O O Si O Si Si O O Si O O O O O O O O Si O O O O O O O Hf Hf Hf Hf Hf Hf O Hf O Hf O O O O Hf O Hf O O O Hf O O Hf O O O O O O Hf Hf O O O O Hf Hf O O O O O O O O O O Hf O O O O O Hf Hf Hf Hf O Hf O Hf O O O O O Hf Ca O O Ca O In O O Ca O O O In Ca Ca Ca O", "tags": "10010000100000111011110111110010001010000100001011110011000110000111010121122221211111121222112222112211111121212121211121222121221122221212122111111111111111111", "positions_angstrom": [[0.876, 7.969, 11.714], [1.394, 6.51, 7.628], [8.62, 4.161, 5.37], [0.752, 6.486, 11.004], [8.257, 10.079, 8.91], [5.277, 7.773, 5.842], [3.845, 8.242, 6.41], [9.301, 0.424, 6.809], [5.135, 8.575, 10.068], [4.896, 7.31, 9.121], [1.675, 0.043, 8.996], [8.517, 4.153, 8.498], [9.757, 8.275, 7.542], [2.667, 0.768, 7.959], [8.248, 0.004, 10.515], [7.605, 2.899, 10.694], [1.863, 10.144, 13.172], [6.628, 7.547, 6.696], [4.724, 6.059, 10.12], [2.903, 0.129, 12.07], [3.973, 2.217, 10.014], [5.595, 9.069, 11.544], [4.367, 3.67, 6.413], [6.995, 5.855, 17.07], [9.553, 9.898, 11.291], [1.689, 3.187, 11.399], [6.858, 3.894, 13.506], [0.208, 5.532, 12.189], [2.022, 5.938, 6.245], [6.277, 7.185, 8.263], [8.491, 1.584, 10.965], [3.202, 4.806, 6.279], [3.911, 0.792, 6.948], [8.727, 9.536, 7.46], [6.564, 2.447, 9.585], [3.847, 7.892, 8.014], [9.866, 8.533, 12.135], [3.892, 2.138, 5.99], [4.679, 3.568, 8.002], [0.535, 7.675, 8.348], [0.061, 2.708, 6.539], [9.961, 8.802, 13.724], [7.195, 4.681, 6.041], [7.486, 8.92, 6.628], [1.434, 8.998, 8.592], [0.747, 5.16, 5.528], [6.854, 10.087, 11.217], [3.81, 9.864, 6.168], [-0.072, 6.892, 9.644], [6.802, 3.466, 11.931], [6.034, 7.846, 12.456], [3.463, 1.647, 12.449], [7.202, 4.192, 7.579], [10.064, 4.243, 6.19], [7.166, 5.475, 13.458], [3.538, 5.724, 11.263], [5.148, 2.332, 8.931], [7.341, 6.294, 5.98], [0.371, 0.977, 8.795], [3.238, 2.811, 11.33], [2.242, 0.098, 10.532], [2.702, 7.331, 5.656], [9.688, 4.899, 7.641], [8.979, 2.593, 8.615], [5.714, 4.137, 5.563], [2.175, 5.948, 10.412], [4.008, 4.219, 11.654], [8.225, 4.373, 10.084], [9.943, 1.676, 7.663], [3.367, 6.524, 12.626], [5.21, 1.019, 7.944], [4.294, 9.792, 12.152], [9.919, 0.557, 23.245], [2.81, 1.452, 15.72], [1.613, 6.78, 17.691], [1.17, 2.95, 21.229], [2.922, 4.368, 21.71], [1.17, 1.705, 22.817], [8.175, 6.95, 22.82], [10.388, 5.727, 17.02], [6.422, 4.369, 21.71], [6.29, 0.23, 17.641], [2.7, 3.991, 14.983], [4.374, 2.659, 15.463], [7.338, 4.269, 17.42], [8.314, 3.305, 19.067], [6.435, 9.379, 19.579], [8.181, 8.199, 21.238], [7.823, 1.663, 17.981], [1.171, 5.478, 21.43], [9.922, 9.614, 21.723], [1.173, 8.2, 21.237], [1.006, 3.218, 19.084], [4.108, 6.377, 18.539], [9.925, 8.246, 23.2], [2.921, 8.248, 23.193], [8.171, 1.703, 22.815], [2.919, 3.0, 23.185], [7.999, 2.974, 14.145], [1.205, 2.717, 16.001], [9.92, 2.999, 23.19], [4.67, 0.23, 21.426], [8.168, 9.654, 17.589], [4.912, 9.278, 17.406], [4.314, 3.728, 17.138], [3.283, 7.026, 15.44], [3.286, 5.718, 16.84], [9.917, 0.439, 17.939], [4.673, 5.482, 21.422], [5.638, 5.969, 16.236], [6.418, 2.999, 23.181], [2.892, 3.864, 19.626], [2.919, 9.616, 21.719], [4.765, 8.109, 19.039], [2.926, 5.805, 23.238], [4.863, 1.318, 18.63], [8.173, 0.226, 21.431], [9.934, 4.464, 19.573], [0.892, 9.558, 17.55], [1.353, 1.665, 17.889], [2.92, 0.56, 23.241], [9.839, 3.64, 17.062], [1.169, 0.228, 21.432], [4.668, 2.956, 21.227], [6.42, 9.617, 21.718], [0.386, 2.748, 14.203], [6.422, 5.806, 23.238], [1.596, 4.339, 17.342], [8.177, 2.95, 21.229], [8.173, 5.479, 21.426], [8.211, 8.268, 19.052], [4.7, 3.211, 19.055], [4.669, 1.706, 22.811], [4.674, 6.952, 22.816], [9.922, 5.804, 23.242], [9.922, 4.365, 21.715], [6.85, 6.883, 18.406], [1.173, 6.951, 22.821], [6.434, 3.97, 19.675], [6.424, 8.248, 23.19], [2.952, 9.058, 19.444], [4.672, 8.204, 21.234], [6.418, 0.559, 23.239], [1.044, 8.199, 18.961], [5.1, 6.579, 14.146], [9.781, 7.099, 18.57], [5.398, 3.705, 14.131], [2.951, 0.049, 17.502], [9.895, 9.48, 19.618], [1.409, 4.212, 13.23], [9.901, 1.157, 16.033], [0.398, 6.027, 15.179], [9.0, 6.634, 14.123], [5.942, 1.401, 16.023], [9.874, 1.897, 19.367], [8.79, 7.41, 11.848], [8.211, 2.62, 16.081], [1.817, 7.867, 13.981], [-0.124, 0.614, 13.721], [7.121, 6.206, 11.314], [8.402, 6.297, 16.334]]}, "run_times": ["melt and quench of 2 cells with the learned potential PET-MAD, 64 runs (161 atoms): 2,178 to 7,550 s each on 4 vCPUs (AMD EPYC, Intel Xeon).", "r²SCAN relaxation, 127 runs (161 atoms): 115 to 838 s each on 16 vCPUs (AMD EPYC, Intel Xeon).", "HSE06 single point, 4 runs (161 atoms): 594 to 730 s each on 16 vCPUs (AMD EPYC)."]}